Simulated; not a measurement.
{"formula": "KNpCl5", "space_group": "C2/c", "property": "relaxed structure and formation energy", "method": {"name": "r²SCAN+rVV10", "program": "dft", "known_error": "On compounds of Pa to Cm in our tests, with or without rVV10, it missed over 50 measured formation enthalpies by 0.07 to 0.08 eV per atom and 147 volumes by 2.2% on average."}, "notes": ["A learned potential took the relaxation's first steps, and DFT finished it. No distortion of lower symmetry was looked for, except any that an order of spins or orbitals brings, so the crystal may be unstable against one.", "The values with spin–orbit coupling rest on a further run, with no atom moved and the spins started along c. All the others leave it out. With Pa to Cm we haven't tested the coupling's effect on the formation energy against measurement, and it can differ much between functionals and between programs.", "The hull is built from a list of measured and predicted phases of these elements, in the same method. Most of those were relaxed by a learned potential and then loosely by DFT, which in a few left the potential's cell as it was.", "In our tests the cohesive energies of Th to Cm missed by up to 1 eV per atom.", "A label such as Cl1 counts that element's sites, in the structure's order.", "The formation energy is relative to bcc K, α-Np and Cl₂ molecules.", "Our list of phases has no other structure of this formula, so none was compared.", "A partly filled 5f shell has several states in r²SCAN, and a calculation can end in one that is up to 0.1 eV per atom above the lowest, with another gap and another ranking of the magnetic orders.", "The moments on neptunium are the spins alone, without the orbital moment, which opposes the spin and is usually as large or larger. The real moments on neptunium, and their order, may be quite different, or they may vanish.", "Neptunium has no stable isotope, so this crystal is radioactive.", "r²SCAN+rVV10 can choose the wrong magnetic order, or give one to a crystal that really has none."], "caution": "Some of these results are doubtful; see the notes after them.", "structure": {"cell": {"a": 11.565, "b": 7.648, "c": 10.732, "beta": 113.95}, "sites": [["K", "4e", 0, 0.4853, 0.25], ["Np", "4a", 0, 0, 0], ["Cl", "4e", 0, 0.0612, 0.25], ["Cl", "8f", 0.1026, 0.3038, 1.0211], ["Cl", "8f", 0.214, 0.1459, 0.6241]], "relaxed_in": "r²SCAN+rVV10", "before_relaxation": {"source": "a calculated one from the Alexandria database", "space_group": "C2/c", "cell": {"a": 12.393, "b": 8.637, "c": 10.625, "beta": 114.43}, "sites": [["K", "4e", 0, 0.46, 0.25], ["Np", "4a", 0, 0, 0], ["Cl", "4e", 0, 0.0714, 0.25], ["Cl", "8f", 0.057, 0.2871, 0.9915], ["Cl", "8f", 0.2177, 0.0769, 0.619]]}}, "values": {"formation_energy_eV_per_atom": -2.219, "energy_above_hull_meV_per_atom": 45, "cohesive_energy_eV_per_atom": 3.99, "band_gap_eV": 1.59, "gap_is_direct": false, "least_direct_gap_eV": 1.62, "density_g_per_cm3": 3.47, "volume_Å3_per_atom": 30.98, "magnetic_order": "antiferromagnetic", "kind_of_order_is_decided_in_this_method": true, "net_moment_μB_per_formula_unit": 0.0, "formation_energy_with_spin_orbit_eV_per_atom": -2.215, "band_gap_with_spin_orbit_eV": 1.51, "dimensions_of_bonding": 3, "is_polar": false, "nearest_neighbours_Å": {"Np–Cl": 2.54, "K–Cl": 3.11}, "neighbours": {"K": "7 Cl at 3.11 to 3.43 Å", "Np": "6 Cl (2 at 2.54, 2 at 2.58 and 2 at 2.72 Å) [NpCl₆ octahedron, angles 87 to 93°]", "Cl1": "2 Np at 2.72 Å (160° apart) and 1 K at 3.24 Å", "Cl2": "1 Np at 2.58 Å and 2 K at 3.11 and 3.43 Å", "Cl3": "1 Np at 2.54 Å and 1 K at 3.18 Å"}, "lowest_mixture_of_other_formulas": [{"formula": "K2NpCl6", "space_group": "P2_1/c", "share_of_atoms": 0.643, "formation_energy_eV_per_atom": -2.307, "structure_is_from": "Alexandria"}, {"formula": "NpCl4", "space_group": "I4_1/a", "share_of_atoms": 0.357, "formation_energy_eV_per_atom": -2.186, "structure_is_by_analogy": true}], "energy_above_that_mixture_meV_per_atom": 45}, "notes_on_the_results": {"notes": ["The lowest orders that were compared lie within 1 meV per magnetic atom of each other, so in this method the crystal would order only below about 10 K, if at all, unless other pairs of spins couple more strongly.", "The crystal's relaxation moved far from the starting structure.", "Through its 6 Cl, Np shares corners with 2 Np (Np–Cl–Np 160°). That count leaves out K.", "The NpCl₄ in the mixture lies 5 meV per atom below a measured form, which is in space group I4_1/amd (COD 4031207).", "The band gap is indirect, from the zone-boundary point k = (0.5, 0.5, 0) to the zone-boundary point k = (1, 0, −0.5). The least direct gap lies at the zone-boundary point k = (0, 0, 0.5). r²SCAN puts the filled 5f levels of neptunium too high and the empty ones too low, so the real gap may be much wider than r²SCAN's, as it was by 1.5 to 2 eV in our tests of three dioxides. Here k is in the reciprocal axes of the conventional cell."]}, "run_times": {"relaxation_and_ground_state": ["The learned potential PET-OMat, first guess at the structure, which DFT may not use (14 atoms): 10 s on 4 vCPUs (AMD EPYC).", "r²SCAN+rVV10 single point, 2 runs (14 atoms): 1.9 min (30 k-points, light settings) and 2.2 min (18 k-points, spin-polarised) on 4 vCPUs (Intel Xeon).", "r²SCAN+rVV10 single point, 17 runs (spin-polarised): from 15 s (14 atoms, 36 k-points, light settings) to 73 s (28 atoms, 30 k-points, light settings) on 16 vCPUs, summing to 12 min.", "r²SCAN+rVV10 relaxation, 2 runs (14 atoms, spin-polarised): 79 s (30 k-points, 2 steps) and 4.2 min (18 k-points, 20 steps) on 16 vCPUs.", "r²SCAN+rVV10 single point with band energies, 3 runs (14 atoms, spin-polarised): from 53 s (96 k-points, bands at 135 k-points) to 58 s (18 k-points, bands at 15 k-points) on 16 vCPUs, summing to 2.8 min.", "r²SCAN+rVV10+SOC single point with band energies (14 atoms, 18 k-points, bands at 15 k-points): 74 s on 16 vCPUs (AMD EPYC).", "Together these used 5.9 vCPU-hours."]}}